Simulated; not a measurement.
{"film": "amorphous As₂Se₃", "guest": "Mo", "charge": "+1", "method": "Plane-wave PAW DFT in our DFT code, at Γ, in fixed periodic cells with one added atom of the guest. Many starts were proposed by a learned potential, and r²SCAN found every structure here, with a cutoff of 330 eV, coarse grids and a held total spin. Energies are single points at those structures, with a free spin and the program's search for lower electronic states, in r²SCAN, r²SCAN+rVV10 and PBEsol at 570 eV, and in HSE06 and DD-PBE0 at 510 eV. (The cutoffs are smooth, and the program's warnings quote their upper ends, 10% higher.) Another method may prefer another site, spin or path than r²SCAN's. DD-PBE0 is PBE0 with 1/ε∞ of exact exchange, here 0.13. A full shell with a wide gap was tested for a magnetic state only in r²SCAN. There is no spin–orbit coupling, and no thermal or zero-point term. A cell's highest filled and lowest empty Kohn–Sham levels are given where they lie at the guest, shifted for its images, which can put them outside the gap.", "cells": "The film is modelled by 6 periodic cells, with no surface, which were chosen from 10 for a low energy and a wide gap. First a learned NEP potential quenched them from the melt at a median rate of about 0.5 K/ps under 0.3 GPa, and the learned PET-MAD-S 1.6 annealed those. r²SCAN, in an earlier build of our DFT code, then aged each by keeping whichever of over 100 local disturbances lowered it, and r²SCAN+rVV10 relaxed it to zero stress. This record uses 2 of them.", "check_against_measurements": "r²SCAN's barriers of Ag⁺ and Au⁺ are 33% and 23% under tracers' 0.89 and 1.15 eV in bulk glass (Süptitz and Willert, phys. stat. sol. (a), 1975). In the method's main check, which it missed, singly charged ions' barriers in SiO₂ and As₂Se₃ were about a quarter too low.", "known_errors": "Cells' barriers scatter by a median 21% of their mean. A missed chain leaves a barrier too high, and a missed site too low. Searched twice as hard from another seed, 11 barriers under 2.8 eV moved by a mean of 7% (37% at worst). Higher ones are usually too high: 11 moved by a mean of 12% (39% at worst), mostly downwards. The RPA, at r²SCAN's structures, differed from 113 full shells' barriers by a mean of 4%, and VASP's r²SCAN from 14 barriers by 1%. In cells four times as large, 9 barriers at charge +1 moved by a mean of 1.4%, and 3 other saddles weren't found again. Real films have rarer and deeper traps, and other defects, than a few small cells do.", "film_alone": {"atoms_in_a_cell": {"As": 42, "Se": 63}, "density_g_per_cm3": 4.47, "r²SCAN_permittivity_at_Γ_as_a_median_of_three_cells": {"static": 10.57, "optical": 7.47}, "gap_at_Γ_eV": {"r²SCAN": 1.52, "r²SCAN+rVV10": 1.5, "PBEsol": 1.23, "HSE06": 2.0, "DD-PBE0": 2.0}, "flaws_summed_over_these_cells": {"As with 4 bonds": 1, "Se with 3 bonds": 2, "Se with 1 bonds": 1}}, "definitions": "A cell's barrier is the highest top on the lowest chain of hops found that takes the guest from its lowest site to a site at least 10 Å away, and counts from the lowest site. The search, in r²SCAN, pulled the guest from the low sites in many directions, ran elastic bands between some of them, converged the saddles that mattered, and relaxed to both sides of each. The other methods were run only at the first site and r²SCAN's one or two highest tops, so they can miss their own highest. It's that atom's own barrier, with no field and no other defect. The charge is the whole cell's, and the barrier has no correction for its images. The film's strain energy is that of its atoms as they stand, with the guest taken away, over the untouched film. Its lasting change compares the last site with the first, each emptied and relaxed. Two of the film's atoms count as bonded up to 0.33 Å over their covalent radii's sum, unless both are Si, Ge, B or P and they share two or more N, O or C neighbours. A bond is listed as broken or made only if their distance also changes by over 0.5 Å, and a metal's contacts with metals, Si or Ge aren't listed.", "this_charge's_mean_energy_over_the_stablest_at_mid-gap_eV": {"HSE06": 0.0}, "mean_barrier_eV": {"r²SCAN+rVV10": 2.88, "PBEsol": 2.24, "HSE06": 2.91, "DD-PBE0": 2.8}, "methods_spread_percent_of_r²SCAN's": 23, "methods_agree_on_the_cells'_order": true, "rates": {"about": "log₁₀ of the rate a second of such a move, from each method's mean barrier, with an assumed prefactor of 10¹³ a second, no field, and the film and the charge unchanged. An error of 0.2 eV is 1.5 powers of ten at 400 °C.", "100 °C": {"r²SCAN": -26.4, "r²SCAN+rVV10": -25.9, "PBEsol": -17.3, "HSE06": -26.3, "DD-PBE0": -24.8, "r²SCAN's_slowest_and_fastest_cells": [-31.8, -21.2]}, "400 °C": {"r²SCAN": -8.9, "r²SCAN+rVV10": -8.6, "PBEsol": -3.8, "HSE06": -8.8, "DD-PBE0": -8.0, "r²SCAN's_slowest_and_fastest_cells": [-11.8, -5.9]}}, "by_cell": {"cell 1": {"search": "187 pulls (71 of them drawing together atoms of the film that had lost a bond) and 3 bands met 200 sites and 5 converged saddles, in 12,460 force calls, of which the last 7,936 gained little or nothing.", "barrier_eV": {"r²SCAN+rVV10": 3.26, "PBEsol": 2.55, "HSE06": 3.4, "DD-PBE0": 3.21}, "r²SCAN": {"lowest_site": {"film's_bonds_changed": {"broken": {"As–Se": 4}, "made": {"As–Se": 1}}, "neighbours_Å": "As 2.46, Se 2.50, As 2.57, Se 2.58, Se 2.60, Se 2.64, Se 2.66", "guest's_Bader_charge_e": 1.04, "cell's_moment_μB": 1.0, "guest's_Hirshfeld_moment_μB": 0.76, "highest_filled_level": {"over_the_film's_valence_edge_eV": 0.19, "share_on_the_guest": 0.32}, "lowest_empty_level": {"over_the_film's_valence_edge_eV": 1.01, "share_on_the_guest": 0.24}, "film's_strain_energy_eV": 2.7, "atoms_within_3.6_Å_of_the_guest_xyz": "As 1.95 1.50 -0.09; Se 1.13 -1.76 1.37; As -0.93 0.59 2.32; Se -2.23 -1.28 -0.13; Se -1.11 2.27 0.59; Se 0.98 -2.27 -0.92; Se -0.75 0.73 -2.45"}, "highest_top": {"distance_from_the_lowest_site_Å": 7.3, "film's_bonds_changed_since_then": {"broken": {"As–As": 1, "As–Se": 11, "Se–Se": 1}, "made": {"As–Se": 11, "As–As": 1}}, "neighbours_Å": "Se 2.48, Se 2.55, Se 2.55, As 2.57, Se 2.68, Se 2.90, Se 2.99", "guest's_Bader_charge_e": 1.19, "cell's_moment_μB": 1.0, "guest's_Hirshfeld_moment_μB": 0.97, "lowest_empty_level": {"over_the_film's_valence_edge_eV": 0.52, "share_on_the_guest": 0.43}, "film's_strain_energy_eV": 5.44, "atoms_within_3.6_Å_of_the_guest_xyz": "Se 2.38 0.66 -0.30; Se -1.76 1.48 1.11; Se -1.64 -1.87 0.55; As -0.68 2.34 -0.81; Se 0.19 -1.04 -2.47; Se 0.53 0.04 2.85; Se -2.44 0.65 -1.59; Se 3.09 -1.63 -0.68"}, "hops": [{"top_eV": 2.85, "top_is": "the highest point of a pull or a band, as no saddle converged", "neighbours_at_the_top_Å": "Se 2.31, As 2.53, Se 2.55, Se 2.57, As 2.63, Se 2.93", "next_site_eV": 1.35, "neighbours_there_Å": "Se 2.39, As 2.48, Se 2.54, Se 2.54, As 2.55, Se 2.80", "guest_moves_Å": 2.7, "film's_largest_move_Å": 3.6, "lesser_sites_passed": 5}, {"top_eV": 2.36, "top_is": "the highest point of a pull or a band, as no saddle converged", "neighbours_at_the_top_Å": "As 2.40, Se 2.46, Se 2.51, Se 2.51, Se 2.70, As 2.71, As 3.07", "next_site_eV": 0.93, "neighbours_there_Å": "Se 2.46, Se 2.54, As 2.58, Se 2.60, Se 2.64, As 2.66, As 2.67, Se 2.74", "guest_moves_Å": 2.4, "film's_largest_move_Å": 2.5, "lesser_sites_passed": 2}, {"top_is": "the highest point of a pull or a band, as no saddle converged", "neighbours_at_the_top_Å": "Se 2.48, Se 2.55, Se 2.55, As 2.57, Se 2.68, Se 2.90, Se 2.99", "next_site_eV": 1.91, "neighbours_there_Å": "Se 2.46, Se 2.53, Se 2.59, As 2.60, Se 2.61, Se 2.74, Se 2.85", "guest_moves_Å": 2.4, "film's_largest_move_Å": 2.6}, {"top_eV": 2.86, "top_is": "the highest point of a pull or a band, as no saddle converged", "next_site_eV": 1.82, "neighbours_there_Å": "Se 2.37, Se 2.45, Se 2.50, As 2.63, Se 2.64, Se 2.72", "guest_moves_Å": 2.3, "film's_largest_move_Å": 2.6, "lesser_sites_passed": 1}, {"top_eV": 2.97, "neighbours_at_the_top_Å": "Se 2.44, Se 2.46, Se 2.49, Se 2.52, As 2.59", "next_site_eV": 2.27, "neighbours_there_Å": "Se 2.40, Se 2.46, Se 2.62, As 2.65, Se 2.65, Se 2.70", "guest_moves_Å": 2.3, "film's_largest_move_Å": 1.7, "lesser_sites_passed": 1}, {"top_eV": 3.07, "top_is": "the highest point of a pull or a band, as no saddle converged", "neighbours_at_the_top_Å": "As 2.50, Se 2.56, Se 2.56, Se 2.59, Se 2.66, Se 2.75, Se 2.98", "next_site_eV": 2.06, "neighbours_there_Å": "Se 2.38, Se 2.39, Se 2.45, Se 2.48, Se 2.65", "guest_moves_Å": 0.8, "film's_largest_move_Å": 2.0}], "film's_bonds_changed_at_the_end": {"broken": {"As–As": 1, "As–Se": 15, "Se–Se": 2}, "made": {"As–Se": 14, "As–As": 2, "Se–Se": 1}}, "lasting_change_in_the_film_eV": 1.63}}, "cell 2": {"search": "273 pulls (90 of them drawing together atoms of the film that had lost a bond) and 11 bands met 282 sites and 6 converged saddles, in 15,851 force calls, of which the last 3,966 gained little or nothing.", "barrier_eV": {"r²SCAN": 2.53, "r²SCAN+rVV10": 2.51, "PBEsol": 1.92, "HSE06": 2.42, "DD-PBE0": 2.39}, "r²SCAN": {"lowest_site": {"film's_bonds_changed": {"broken": {"As–Se": 7, "Se–Se": 1}, "made": {"As–Se": 6}}, "neighbours_Å": "Se 2.23, Se 2.48, As 2.55, Se 2.60, Se 2.66, Se 2.80", "guest's_Bader_charge_e": 1.19, "cell's_moment_μB": 1.0, "guest's_Hirshfeld_moment_μB": 0.74, "highest_filled_level": {"over_the_film's_valence_edge_eV": -0.04, "share_on_the_guest": 0.23}, "lowest_empty_level": {"over_the_film's_valence_edge_eV": 0.79, "share_on_the_guest": 0.37}, "film's_strain_energy_eV": 3.35, "atoms_within_3.6_Å_of_the_guest_xyz": "Se -0.37 -1.90 -1.12; Se 0.34 1.64 -1.84; As 2.48 -0.06 0.58; Se -0.70 -0.74 2.39; Se -2.41 1.06 0.41; Se 1.43 1.96 1.40; As -1.63 1.54 2.72"}, "highest_top": {"distance_from_the_lowest_site_Å": 8.0, "film's_bonds_changed_since_then": {"broken": {"As–Se": 8}, "made": {"As–Se": 9, "As–As": 1, "Se–Se": 1}}, "neighbours_Å": "Se 2.42, As 2.44, Se 2.44, Se 2.52, As 3.05, Se 3.07", "guest's_Bader_charge_e": 1.06, "cell's_moment_μB": 3.0, "guest's_Hirshfeld_moment_μB": 1.92, "highest_filled_level": {"over_the_film's_valence_edge_eV": 0.54, "share_on_the_guest": 0.31}, "film's_strain_energy_eV": 2.96, "atoms_within_3.6_Å_of_the_guest_xyz": "Se -0.26 0.17 -2.40; As -0.57 2.29 0.60; Se -1.36 -1.76 1.03; Se 1.75 -1.30 1.26; As -2.86 -0.90 -0.54; Se 2.61 1.55 -0.47; As -0.20 -2.26 -2.25"}, "hops": [{"top_eV": 1.02, "neighbours_at_the_top_Å": "Se 2.50, Se 2.50, Se 2.58, As 2.60, As 2.60, Se 2.67, Se 2.69", "next_site_eV": 0.25, "neighbours_there_Å": "As 2.58, Se 2.59, Se 2.60, Se 2.62, Se 2.64, As 2.64, Se 2.67, Se 2.70", "guest_moves_Å": 1.6, "film's_largest_move_Å": 1.7, "lesser_sites_passed": 4}, {"top_eV": 1.1, "top_is": "the highest point of a pull or a band, as no saddle converged", "neighbours_at_the_top_Å": "Se 2.40, Se 2.46, As 2.60, Se 2.64, Se 2.68, Se 2.79, Se 2.80, As 3.15", "next_site_eV": 0.0, "neighbours_there_Å": "Se 2.56, Se 2.60, Se 2.60, As 2.62, Se 2.64, Se 2.67, Se 2.70, Se 2.74", "guest_moves_Å": 3.5, "film's_largest_move_Å": 2.5, "lesser_sites_passed": 4}, {"top_eV": 2.04, "top_is": "the highest point of a pull or a band, as no saddle converged", "neighbours_at_the_top_Å": "Se 2.48, Se 2.54, As 2.54, Se 2.64, Se 2.66, As 2.75, Se 2.83, As 3.14, Se 3.22", "next_site_eV": 0.95, "neighbours_there_Å": "Se 2.42, Se 2.45, Se 2.46, Se 2.58, As 2.59, Se 2.63", "guest_moves_Å": 3.0, "film's_largest_move_Å": 1.8, "lesser_sites_passed": 2}, {"top_eV": 1.8, "neighbours_at_the_top_Å": "Se 2.42, Se 2.46, Se 2.51, Se 2.59, As 2.72, As 2.73, As 3.02", "next_site_eV": 1.18, "guest_moves_Å": 1.6, "film's_largest_move_Å": 2.2, "lesser_sites_passed": 2}, {"top_eV": 2.53, "top_is": "the highest point of a pull or a band, as no saddle converged", "neighbours_at_the_top_Å": "Se 2.42, As 2.44, Se 2.44, Se 2.52, As 3.05, Se 3.07", "next_site_eV": 1.42, "neighbours_there_Å": "Se 2.47, Se 2.56, Se 2.56, As 2.59, Se 2.64, Se 2.75", "guest_moves_Å": 3.3, "film's_largest_move_Å": 1.8, "lesser_sites_passed": 4}, {"top_eV": 2.18, "neighbours_at_the_top_Å": "Se 2.48, Se 2.53, As 2.54, As 2.56, Se 2.65, Se 2.75", "next_site_eV": 1.39, "neighbours_there_Å": "Se 2.60, Se 2.61, As 2.63, As 2.67, As 2.67, Se 2.69, Se 2.70, Se 2.75", "guest_moves_Å": 1.4, "film's_largest_move_Å": 1.2, "lesser_sites_passed": 2}], "film's_bonds_changed_at_the_end": {"broken": {"As–Se": 13, "As–As": 1}, "made": {"As–Se": 10, "As–As": 2, "Se–Se": 2}}, "lasting_change_in_the_film_eV": 1.2}}}, "doubts": ["Some of these results are doubtful; see the notes after them."], "notes_on_the_results": {"doubts": ["The highest top in cell 1 is the highest point of a pull or a band, as no saddle converged, so it's rough.", "At the lowest site in cell 1, the guest binds to or undoes a flaw of the cell's own (As with 4 bonds), which may hold some of the charge, and may be rarer in a real film.", "In cell 1 the guest leaves the film damaged, so a lower way probably exists, which may be a collective one.", "At the highest top in cell 2, the state in r²SCAN, r²SCAN+rVV10 and HSE06 has a moment of about 3 μB, but the structure was found with 1.", "The highest top in cell 2 is the highest point of a pull or a band, as no saddle converged, so it's rough.", "At the lowest site in cell 2, the guest binds to or undoes a flaw of the cell's own (Se with 1 bonds, Se with 3 bonds), which may hold some of the charge, and may be rarer in a real film.", "In cell 2 the guest leaves the film damaged, so a lower way probably exists, which may be a collective one."]}, "run_times": ["further relaxations at one charge, in r²SCAN at the searches' cutoff, in our DFT code, 2 runs (106 atoms): 253 to 291 s each on one H100.", "a stretch of the search for hops, in r²SCAN at the searches' cutoff, in our DFT code, 5 runs (106 atoms): 768 to 2,179 s each on one H100.", "searches for saddles and their ends with a learned potential, and not DFT, 4 runs (106 atoms): 514 to 967 s each on one shared H100.", "single points in r²SCAN, with the search for lower states, in our DFT code, 8 runs (105 to 106 atoms): 474 to 4,626 s each on 8 vCPUs (AMD EPYC 9755).", "single points in r²SCAN, then r²SCAN+rVV10, then PBEsol, with the search for lower states, in our DFT code, 4 runs (106 atoms): 634 to 1,156 s each on 8 vCPUs (AMD EPYC 9755).", "single points in HSE06, then DD-PBE0, with the search for lower states, in our DFT code, 4 runs (106 atoms): 49 to 96 s each on one H100.", "relaxations of the film with the guest taken out, in r²SCAN at the searches' cutoff, in our DFT code, 2 runs (105 atoms): 452 to 626 s each on 4 vCPUs (AMD EPYC 9755).", "bands that could complete a lower chain, in r²SCAN at the searches' cutoff, in our DFT code, 2 runs (106 atoms): 59 to 93 s each on one H100."]}